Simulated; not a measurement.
{"series": "Exchange of hydroxide, oxide or water for HF, to give M(III) with 3 × fluoride, at a net charge of −1", "what_changes": "the element M", "about": "These values are gathered from the members' own records, and the series may have further members that aren't given here. A pair of members is compared in the methods that have both. The methods disagree on it if two put it in opposite orders, each by more than any stated margin, and it's otherwise too close to tell if one is within that margin. Signs are counted likewise. A percentage is null where the mean size is within the margin. Agreement between methods doesn't show that they're right.", "quantities": [{"quantity": "log₁₀ K of exchange, with 12 outer waters", "methods_and_checks": ["Single points in def2-TZVPD and SMD water, with any CCSD(T) in a local approximation (DLPNO) and near its basis limit, on B3LYP-D4's structures and vibrations of the lowest forms that a learned potential proposed, at 25 °C. Any CCSD(T) has ωB97M-V's outer waters. All methods share their arrangements, which scatter by about 6 kJ/mol a solute, so small differences between members may be chance. We found too few measured constants of this sort to check it. As a rough guide, this is the check of our binding constants. Against 553 binding constants that were measured, or follow from measured constants, ωB97M-V's values with 12 outer waters were 2.5 powers of ten off on average (50% of their mean size), with a mean error of +1.8."], "members": [{"member": "B", "note": "[BF₂(OH)₂]⁻ + HF ⇌ [BF₃(OH)]⁻ + H₂O.", "ωB97M-V": 4.3, "PBE0-D3(BJ)": 3.2, "r²SCAN-D4": 2.5, "CCSD(T)": 4.2}, {"member": "Sb", "note": "[SbF₂(OH)₂]⁻ + HF ⇌ [SbF₃(OH)]⁻ + H₂O.", "ωB97M-V": 2.6, "PBE0-D3(BJ)": 1.7, "r²SCAN-D4": 0.6, "CCSD(T)": 1.9}], "agreement": {"margin": 0.5, "all methods": {"on_each_member's_sign": {"agree": 2, "disagree": 0}, "on_each_pair's_order": {"agree": 1, "disagree": 0}}, "PBE0-D3(BJ) against ωB97M-V": {"on_each_member's_sign": {"agree": 2, "disagree": 0}, "on_each_pair's_order": {"agree": 1, "disagree": 0}, "mean_difference": -1.0, "mean_absolute_difference_as_percent_of_the_mean_size": 29.0, "mean_absolute_difference_in_changes_between_members_as_percent_of_their_mean_size": 11.8}, "r²SCAN-D4 against ωB97M-V": {"on_each_member's_sign": {"agree": 2, "disagree": 0}, "on_each_pair's_order": {"agree": 1, "disagree": 0}, "mean_difference": -1.9, "mean_absolute_difference_as_percent_of_the_mean_size": 55.1, "mean_absolute_difference_in_changes_between_members_as_percent_of_their_mean_size": 11.8}, "CCSD(T) against ωB97M-V": {"on_each_member's_sign": {"agree": 2, "disagree": 0}, "on_each_pair's_order": {"agree": 1, "disagree": 0}, "mean_difference": -0.4, "mean_absolute_difference_as_percent_of_the_mean_size": 11.6, "mean_absolute_difference_in_changes_between_members_as_percent_of_their_mean_size": 35.3}}}, {"quantity": "log₁₀ K of exchange, with no outer waters", "methods_and_checks": ["Single points in def2-TZVPD and SMD water, with any CCSD(T) in a local approximation (DLPNO) and near its basis limit, on B3LYP-D4's structures and vibrations of the lowest forms that a learned potential proposed, at 25 °C. Each species' form was chosen by ωB97M-V, allowing for outer waters, and so needn't be its lowest without them, or in another method. We found too few measured constants of this sort to check it. As a rough guide, this is the check of our binding constants. Against 553 binding constants that were measured, or follow from measured constants, ωB97M-V's values with no outer waters were 9.3 powers of ten off on average (185% of their mean size), with a mean error of +9.3."], "members": [{"member": "B", "note": "[BF₂(OH)₂]⁻ + HF ⇌ [BF₃(OH)]⁻ + H₂O.", "ωB97M-V": 8.7, "PBE0-D3(BJ)": 8.6, "r²SCAN-D4": 9.1, "LC-ωPBE-D3(BJ)": 8.6, "CCSD(T)": 8.6}, {"member": "Sb", "note": "[SbF₂(OH)₂]⁻ + HF ⇌ [SbF₃(OH)]⁻ + H₂O.", "ωB97M-V": 7.4, "PBE0-D3(BJ)": 7.1, "r²SCAN-D4": 7.6, "LC-ωPBE-D3(BJ)": 7.6, "CCSD(T)": 6.7}], "agreement": {"margin": 0.5, "all methods": {"on_each_member's_sign": {"agree": 2, "disagree": 0}, "on_each_pair's_order": {"agree": 1, "disagree": 0}}, "PBE0-D3(BJ) against ωB97M-V": {"on_each_member's_sign": {"agree": 2, "disagree": 0}, "on_each_pair's_order": {"agree": 1, "disagree": 0}, "mean_difference": -0.2, "mean_absolute_difference_as_percent_of_the_mean_size": 2.5, "mean_absolute_difference_in_changes_between_members_as_percent_of_their_mean_size": 15.4}, "r²SCAN-D4 against ωB97M-V": {"on_each_member's_sign": {"agree": 2, "disagree": 0}, "on_each_pair's_order": {"agree": 1, "disagree": 0}, "mean_difference": 0.3, "mean_absolute_difference_as_percent_of_the_mean_size": 3.7, "mean_absolute_difference_in_changes_between_members_as_percent_of_their_mean_size": 15.4}, "LC-ωPBE-D3(BJ) against ωB97M-V": {"on_each_member's_sign": {"agree": 2, "disagree": 0}, "on_each_pair's_order": {"agree": 1, "disagree": 0}, "mean_difference": 0.05, "mean_absolute_difference_as_percent_of_the_mean_size": 1.9, "mean_absolute_difference_in_changes_between_members_as_percent_of_their_mean_size": 23.1}, "CCSD(T) against ωB97M-V": {"on_each_member's_sign": {"agree": 2, "disagree": 0}, "on_each_pair's_order": {"agree": 1, "disagree": 0}, "mean_difference": -0.4, "mean_absolute_difference_as_percent_of_the_mean_size": 5.0, "mean_absolute_difference_in_changes_between_members_as_percent_of_their_mean_size": 46.2}}}, {"quantity": "the product's shortest bond from the centre to that ligand, in Å", "methods_and_checks": ["B3LYP-D4 in C-PCM water, with no outer waters. Each species' form was chosen by ωB97M-V, allowing for outer waters, and so needn't be its lowest without them, or in another method."], "members": [{"member": "B", "note": "In [BF₃(OH)]⁻.", "B3LYP-D4": 1.42}, {"member": "Sb", "note": "In [SbF₃(OH)]⁻.", "B3LYP-D4": 2.011}]}]}